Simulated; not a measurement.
{"formula": "CaZrPt", "space_group": "P4/nmm", "property": "plasma frequency and Fermi velocity", "method": {"name": "r²SCAN", "program": "The DFT code and BoltzTraP2 26.3.1", "known_error": "In our tests on 28 metals, its plasma frequencies missed the measured ones by 13% in the median and were mostly too high, most of all in the magnets Fe and FeSn, at 1.7 and 2.6 times the measured."}, "notes": ["BoltzTraP2 interpolated the bands from 320 irreducible k-points. The sums over the Fermi surface are at 300 K, without spin–orbit coupling. The plasma frequency is Drude's, unscreened. All electrons are taken to have one mean free path λ, which isn't calculated. Correlations that make electrons heavier are left out."], "structure": {"origin_choice": 2, "cell": {"a": 4.694, "c": 6.978}, "sites": [["Ca", "2c", 0.25, 0.25, 0.3753], ["Zr", "2a", 0.75, 0.25, 0], ["Pt", "2c", 0.25, 0.25, 0.813]], "relaxed_in": "r²SCAN", "starting_structure": "a calculated one from the Alexandria database"}, "values": {"plasma_frequency_eV": 3.69, "rms_fermi_velocity_1e5_m_per_s": 4.32, "resistivity_times_mean_free_path_1e-16_ohm_m2": 16.7, "lowest_plasma_frequency_eV": 1.99, "highest_plasma_frequency_eV": 4.3, "resistivity_times_mean_free_path_along_best_axis_1e-16_ohm_m2": 12.4, "resistivity_times_mean_free_path_along_worst_axis_1e-16_ohm_m2": 54.7}, "ground_state": {"method": "r²SCAN", "program": "dft", "energy_above_hull_meV_per_atom": 17, "magnetic_order": "none"}, "notes_on_the_results": {"notes": ["The plasma frequency is 4.30 eV in the ab plane and 1.99 along c, with a root mean square of 3.69. On their own k-mesh, these sums have 0.72 states per eV and atom at the Fermi level.", "The resistivity times λ is 12.4 × 10⁻¹⁶ Ω m² in the ab plane and 54.7 along c, with a harmonic mean of 16.7."]}, "run_times": {"this_property": ["r²SCAN single point with band energies, 2 runs (6 atoms, 294 k-points): 12 s (bands at 144 k-points) and 13 s (bands at 60 k-points) on 4 vCPUs.", "r²SCAN single point with band energies, 3 runs (6 atoms, 294 k-points, bands at 320 k-points): 7 to 9 s each on 16 vCPUs (AMD EPYC), summing to 23 s.", "BoltzTraP2, band interpolation and Boltzmann transport, 3 runs (6 atoms, 4 bands): from 4 s (60 irreducible k-points) to 5 s (320 irreducible k-points) on 4 vCPUs (AMD EPYC), summing to 13 s.", "Together these used 8.7 vCPU-minutes."]}}